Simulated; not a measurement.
{"formula": "AgAuI6", "space_group": "P-1", "property": "relaxed structure and formation energy", "method": {"name": "r²SCAN+rVV10", "program": "our DFT code", "known_error": "On layered crystals in our tests, it missed measured formation enthalpies by 0.08 eV per atom and volumes by 1.9% on average. Its competing phases and elements may have used any of our builds. Put on one zero, their energies agreed within 0.13 meV per atom in nine of ten, but about one magnetic run in fifty ended in another state."}, "notes": ["A learned potential took the relaxation's first steps, and DFT finished it. No distortion of lower symmetry was looked for, except any that an order of spins or orbitals brings, so the crystal may be unstable against one.", "The values with spin–orbit coupling rest on a further run, with no atom moved. All the others leave it out.", "The hull is built from a list of measured and predicted phases of these elements, in the same method. Most of those were relaxed by a learned potential and then loosely by DFT, which in a few left the potential's cell as it was.", "In our tests the cohesive energies of 22 transition metals missed by 0.4 eV per atom on average, and a compound carries its elements' errors in proportion.", "A label such as I1 counts that element's sites, in the structure's order.", "The formation energy is relative to fcc Ag, fcc Au and solid I₂.", "Our list of phases has no other structure of this formula, so none was compared.", "r²SCAN+rVV10 puts Cu's and Ag's filled d levels too high, so such a compound's gap is typically 1 to 2 eV too narrow, and can close."], "caution": "Some of these results are doubtful; see the notes after them.", "values": {"formation_energy_eV_per_atom": -0.07, "energy_above_hull_meV_per_atom": 36, "cohesive_energy_eV_per_atom": 2.03, "band_gap_eV": 0.49, "gap_is_direct": false, "least_direct_gap_eV": 0.69, "density_g_per_cm3": 5.48, "volume_Å3_per_atom": 40.41, "magnetic_order": "none", "formation_energy_with_spin_orbit_eV_per_atom": -0.063, "band_gap_with_spin_orbit_eV": 0.45, "least_direct_gap_with_spin_orbit_eV": 0.67, "dimensions_of_bonding": 2, "is_polar": false, "nearest_neighbours_Å": {"Au–I": 2.67, "I–I": 2.77, "Ag–I": 2.94}, "neighbours": {"Ag": "6 I (2 at 2.94, 2 at 3.08 and 2 at 3.22 Å) [AgI₆ octahedron, angles 78 to 102°]", "Au": "6 I (4 at 2.67 and 2 at 3.54 Å) [AuI₄ square]", "I1": "2 Au at 2.67 and 3.54 Å and 1 Ag at 3.08 Å", "I2": "1 I at 2.77 Å", "I3": "1 Au at 2.67 Å and 2 Ag at 2.94 and 3.22 Å"}, "lowest_mixture_of_other_formulas": [{"formula": "AgAuI4", "space_group": "C2/c", "share_of_atoms": 0.75, "formation_energy_eV_per_atom": -0.141, "structure_is_from": "Alexandria"}, {"formula": "I2", "share_of_atoms": 0.25}], "energy_above_that_mixture_meV_per_atom": 36}, "structure": {"cell": {"a": 4.405, "b": 7.37, "c": 10.091, "alpha": 91.3, "beta": 98.68, "gamma": 93.09}, "sites": [["Ag", "1a", 0, 0, 0], ["Au", "1e", 0.5, 0.5, 0], ["I", "2i", 0.0625, 0.3296, 0.8216], ["I", "2i", 0.3957, 0.1214, 0.587], ["I", "2i", 0.4712, 0.79, 0.8459]], "relaxed_in": "r²SCAN+rVV10", "before_relaxation": {"source": "a guess, made by putting other elements into another crystal's structure, and relaxing or resizing it with learned potentials", "space_group": "P-1", "cell": {"a": 4.5, "b": 7.312, "c": 10.897, "alpha": 96.66, "beta": 97.37, "gamma": 94.69}, "sites": [["Ag", "1a", 0, 0, 0], ["Au", "1e", 0.5, 0.5, 0], ["I", "2i", 0.07, 0.2985, 0.8354], ["I", "2i", 0.3989, 0.0962, 0.6009], ["I", "2i", 0.4927, 0.7697, 0.8541]]}}, "repeats": [{"of": "relaxation and ground state", "report": ["VASP relaxed AgAuI₆ again in r²SCAN+rVV10, from our DFT code's structure but with its own starting spins, with VASP's own PAW files and energies of the elements. Our DFT code's values are in brackets.", "It has space group P-1, with a = 4.420 Å (4.405 Å), b = 7.380 Å (7.370 Å), c = 10.130 Å (10.091 Å), α = 91.50° (91.30°), β = 98.48° (98.68°), γ = 93.35° (93.09°), and no atom shifted by more than 0.016 Å within the cell.", "Formation energy: −0.069 eV per atom (−0.070).", "Volume: 40.76 Å³ per atom (40.41).", "Gap: 0.46 eV (0.49)."], "run_times": {"this_calculation": ["The learned potential PET-OMat, finite-difference Hessian to precondition DFT's relaxation, 2 runs (8 atoms): 8 to 12 s each on 4 vCPUs."]}}], "notes_on_the_results": {"notes": ["With a gap as narrow as this crystal's, r²SCAN+rVV10 can put the wrong valley lowest, as it does in Ge.", "Through its 6 I, Ag shares edges with 2 Ag and 4 Au. Through its 6 I, Au shares edges with 4 Ag and 2 Au.", "The strongest bonds, judged by their lengths, form layers and separate I₂ groups, and the shortest contact between those is I–I at 3.35 Å.", "No lower state came from starting with parallel or opposed spins.", "The band gap is indirect, from Γ to the zone-boundary point k = (0, 0.5, 0). The least direct gap lies at the zone-boundary point k = (0, 0, 0.5). Here k is in the reciprocal axes of the conventional cell."]}, "run_times": {"relaxation_and_ground_state": ["The learned potential PET-MAD, first guess at the structure, which DFT may not use (8 atoms): 14 s on 4 vCPUs (AMD EPYC).", "Our DFT code, r²SCAN+rVV10 single point, 4 runs (8 atoms): from 12 s (40 k-points) to 35 s (30 k-points, spin-polarised) on 4 vCPUs (Intel Xeon), summing to 75 s.", "Our DFT code, r²SCAN+rVV10 single point, 2 runs: 6 s (16 atoms, 24 k-points, spin-polarised, light settings) and 21 s (8 atoms, 160 k-points) on 16 vCPUs.", "Our DFT code, r²SCAN+rVV10 relaxation, 3 runs (8 atoms): from 10 s (64 k-points, 8 steps) to 34 s (126 k-points, 8 steps) on 16 vCPUs, summing to 60 s.", "Our DFT code, r²SCAN+rVV10 single point with band energies, 2 runs (8 atoms, 84 k-points): 7 s (bands at 52 k-points) and 9 s (bands at 227 k-points) on 16 vCPUs (AMD EPYC).", "Our DFT code, r²SCAN+rVV10+SOC single point with band energies (8 atoms, 40 k-points, bands at 13 k-points): 7 s on 16 vCPUs (AMD EPYC).", "Together these used 35 vCPU-minutes."]}}